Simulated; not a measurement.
{"formula": "SrTh(CN2)3", "space_group": "R3", "property": "refractive index and optical absorption", "method": {"name": "r²SCAN by independent particles, moved to HSE06's gap, without excitons, local fields, phonons or spin–orbit coupling", "program": "dft", "known_error": "In our tests on 54 crystals with direct gaps over 1.2 eV, it missed the refractive index measured below the gap by 3% on average, while Abbe numbers were about a quarter too high, and absorption near the edge was often only half the measured."}, "notes": ["Local fields, which are strong in a molecule or a molecular ion, would lower the index most along its bonds, and can halve the birefringence.", "Coordinates of k are in the reciprocal axes of the conventional cell.", "The remaining notes are on the crystal's structure and ground state.", "The gap in r²SCAN is typically 20 to 30% too narrow, by our tests."], "values": {"refractive_index_at_long_wavelengths": 1.83, "electronic_permittivity": 3.36, "refractive_index_at_589_nm": 1.88, "refractive_index_at_589_nm_by_polarisation": {"across c": 1.69, "along c": 2.22}, "birefringence_at_long_wavelengths": 0.478, "birefringence_at_589_nm": 0.529, "abbe_number": 24, "onset_of_direct_absorption_at_1_per_μm_eV": 5.01, "onset_above_band_gap_eV": 0.26, "onset_of_direct_absorption_at_10_per_μm_eV": 5.25, "direct_absorption_at_589_nm_per_μm": 0, "efficiency_of_an_ideal_solar_cell_0.5_μm_thick_by_direct_absorption_percent": 0.0}, "structure": {"cell": {"a": 6.859, "c": 15.335}, "sites": [["Sr", "3a", 0, 0, 0], ["Th", "3a", 0, 0, 0.3578], ["C", "9b", 0.0374, 0.4171, 0.8511], ["N", "9b", 0.0818, 0.3739, 0.9234], ["N", "9b", 0.1336, 0.3374, 0.1121]], "relaxed_in": "r²SCAN", "starting_structure": "a calculated one from the Alexandria database"}, "ground_state": {"method": "r²SCAN", "program": "dft", "energy_above_hull_meV_per_atom": 50, "magnetic_order": "none"}, "notes_on_the_results": {"notes": ["Every transition is moved up by 0.91 eV, which makes the least direct gap 4.98 eV, as in HSE06. The band gap in HSE06 is 4.75 eV, and without phonons nothing is absorbed between the two.", "The transition across r²SCAN's least direct gap, at a point near k = (0, 0, 0.14), is forbidden or nearly so: its Kane energy 2|p|²/m is under 0.01 eV. The first transition at that point whose mean Kane energy is 1 eV or more lies 0.51 eV higher.", "Some polarisation reaches 1 per μm at 4.99 eV, and at 5.11 eV all of them do, a spread of 0.13 eV. By axis, it is first reached at 5.11 eV across c and 4.99 eV along c.", "Up to 12 eV, the mean ε₂, smoothed by 0.1 eV, has peaks of 7.4 at 5.8 eV, 3.0 at 7.8 eV and 2.2 at 11.6 eV.", "The onsets share the error of HSE06's gap. In our tests on crystals other than halides to which it gave 4 to 6 eV, HSE06 missed 14 measured band gaps by 0.4 eV on average, nearly always too narrow, and 28 edges of absorption by as much, either way."]}, "run_times": {"this_property": ["HSE06 single point with band energies (11 atoms, 3×3×3 k-mesh, bands at 6 k-points): 17 s on 16 vCPUs (AMD EPYC).", "r²SCAN single point with independent-particle optics (11 atoms, 80 k-points, 91 bands, k·p interpolation between the k-points): 34 s on 4 vCPUs (AMD EPYC).", "r²SCAN single point with independent-particle optics (11 atoms, 80 k-points, 1 k-point for the optics, 40 empty bands): 13 s on 4 vCPUs (Intel Xeon).", "Together these used 7.7 vCPU-minutes."]}}